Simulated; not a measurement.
{"material": "amorphous SiO₂/largely crystalline HfO₂ with an oxide layer of 50% Al and 50% Ba", "family": "dipole layers between amorphous silica and largely crystalline hafnia", "design": {"dopant": "Ba", "codopant": "Al", "share": 50}, "added_cations_1e14_per_cm2": {"Al": 3.63, "Ba": 3.63}, "method": "Learned potentials made this structure. NEP89 quenched the two films, and PET-MAD relaxed them, and then, with every mass set to 25 u, melted the middle of the stack at 5000 K, held it at 3200 K for 4.5 ps, cooled it to 1400 K in 9 ps and then to 100 K, and relaxed it. r²SCAN at 500 eV (PAW, Γ point, dipole correction) then relaxed it for up to 12 steps, towards 0.12 eV/Å. Atoms tagged 0 stayed where the potentials put them, and those tagged 2 moved as one body. The undoped stacks' and crystalline oxides' values were calculated beforehand in the DFT code, with the same PAW files. A threshold shift is the vacuum step of a blank, which is the same stack with a layer of HfO₂, less this stack's.", "check_against_measurements": "This method missed its check: for six elements, differences between mean shifts were 0.32 V off, where 0.25 was allowed and predicting no change gives 0.44. That supports a large change's direction, and not its size. The other quantities are unchecked. Measured with Al alone, in other stacks: +40 mV for each 10¹⁴/cm² (Suarez-Segovia et al., IEEE Electron Device Letters), and +0.12 V for 0.56 nm of its oxide (Zheng et al., IEEE Transactions on Electron Devices, 2022). No measured shift was compared for Ba.", "limits": "There is no silicon channel, gate metal or fixed charge, and the layer was put at the interface by hand. The potentials have no explicit long-range electrostatics. PET-MAD's energies favour large dipoles more than r²SCAN's do, so it probably exaggerates differences between layers. The slab's free faces can set its gap. The melt's height is fixed by an assumed volume for each oxide, which the added thickness mostly repeats.", "note": "This is one small glass. Its step scatters from glass to glass by 0.6 to 1.2 V, depending on the layer, so only the mean of many is a prediction. A state's shares are as the DFT code divides it among the atoms, and another division would give other shares.", "zero_of_the_shifts": "The blank only adds HfO₂ to HfO₂, which should shift nothing, yet its vacuum step lies 0.26 ± 0.05 V from that of the stack with no layer, for an unknown cause. So the zero of these shifts is unsure by about that much, and those from the blank were mostly more negative than the measured ones.", "threshold_shift_of_all_cells_V": {"mean": -0.695, "standard_error": 0.081, "cells": 128, "mean_from_the_stack_with_no_layer": -0.43}, "r2SCAN": {"vacuum_step_hafnia_less_silica_eV": -1.555, "slab_gap_eV": 3.736, "highest_filled_state_shares": {"O": 0.95, "Si": 0.03, "Hf": 0.01, "Ba": 0.01, "Al": 0.0}, "lowest_empty_state_shares": {"O": 0.43, "Si": 0.0, "Hf": 0.57, "Ba": 0.0, "Al": 0.0}, "threshold_shift_V": 0.528, "largest_force_left_eV_per_angstrom": 0.061, "dopants": {"Al": {"effective_coordination_number": 3.97, "oxygen_bond_angstrom": 1.767, "share_of_its_oxygens_on_Si": 0.33, "share_of_its_oxygens_on_Hf": 0.6}, "Ba": {"effective_coordination_number": 6.86, "oxygen_bond_angstrom": 2.839, "share_of_its_oxygens_on_Si": 0.45, "share_of_its_oxygens_on_Hf": 0.55}}, "Si_O_Si_bridges": 43, "oxygens_on_one_Si": 10, "O_O_bonds": 0}, "structure_from_the_learned_potentials": {"cell_angstrom": [10.5, 10.5, 29.0], "elements": "O Si O Si O O O O O O Si O Si O O O O Si O Si O O O Si O O Si O O O O Si Si Si O O Si O Si O O O O O O O Si Si Si O Si O Si Si O Si O O O O Si O Si Si O O O O O O Si O O Hf O O O O O O O Hf O O Hf O O Hf Hf Hf Hf O O O O O Hf O O O O O Hf O Hf Hf Hf O Hf O Hf Hf O O O Hf O Hf Hf O O O O Hf O O O O O O Hf O O Hf O O Hf O O Hf Hf O O O O O O Ba O Ba O Al O O Ba O O Al Al Ba O Al", "tags": "100011000101101101011011100110011111000111001110001001111000010000000100112112122211122211122211212112212121122112112112212212222112221121122211111111111111111111", "positions_angstrom": [[0.954, 0.234, 10.014], [8.499, 0.38, 6.425], [6.005, 5.307, 8.017], [9.253, 5.872, 6.96], [5.492, 1.974, 11.906], [6.765, 3.304, 9.976], [2.183, 1.842, 8.206], [8.112, 10.235, 7.868], [0.698, 2.908, 6.285], [8.279, 8.66, 10.312], [9.8, 2.844, 7.132], [1.249, 5.096, 14.714], [0.967, 1.672, 9.346], [5.594, 0.103, 7.398], [10.28, 2.896, 13.077], [6.863, 10.109, 12.322], [1.512, 9.627, 7.874], [5.828, 5.863, 10.807], [10.091, 1.973, 8.469], [8.675, 7.133, 9.854], [1.062, 2.72, 10.633], [7.318, 10.379, 5.413], [7.172, 0.572, 9.975], [1.138, 2.505, 12.261], [5.09, 7.281, 11.112], [7.854, 5.862, 6.128], [1.434, 7.113, 6.11], [0.924, 8.648, 12.144], [3.128, 8.419, 9.756], [1.994, 0.681, 5.845], [9.397, 4.352, 7.498], [0.406, 7.098, 12.098], [7.964, 10.099, 11.067], [2.296, 5.101, 13.433], [1.74, 6.133, 12.28], [5.801, 9.096, 9.299], [5.011, 2.874, 6.21], [5.503, 6.865, 5.91], [4.252, 7.87, 5.917], [7.344, 6.225, 10.247], [4.438, 9.921, 11.42], [9.302, 0.122, 11.728], [9.069, 6.907, 8.223], [4.816, 9.271, 5.202], [10.011, 6.774, 10.742], [4.814, 4.848, 9.947], [6.487, 3.233, 11.591], [2.5, 8.381, 8.266], [2.096, 2.129, 6.601], [8.59, 2.023, 6.402], [4.637, 8.689, 10.352], [5.71, 4.23, 5.629], [5.738, 3.947, 8.893], [8.802, 3.062, 13.672], [7.854, 3.006, 12.377], [5.382, 0.383, 12.378], [2.258, 3.523, 12.885], [1.685, 7.072, 7.73], [0.053, 6.23, 5.992], [9.991, 10.393, 6.119], [1.025, 9.971, 6.344], [6.069, 4.798, 12.076], [6.66, 10.376, 8.58], [6.28, 5.552, 6.416], [3.852, 8.416, 7.384], [5.303, 1.534, 5.328], [3.381, 3.003, 6.176], [5.571, 2.79, 7.754], [1.128, 8.597, 5.516], [4.857, 0.296, 13.886], [5.718, 0.02, 5.775], [2.946, 6.941, 5.425], [2.6, 2.661, 18.915], [9.982, 5.936, 15.173], [6.393, 9.222, 21.978], [8.207, 0.009, 20.086], [8.484, 1.509, 17.491], [6.39, 3.975, 21.98], [7.789, 5.4, 19.997], [8.143, 3.649, 23.791], [8.142, 8.901, 23.792], [4.64, 5.09, 22.273], [2.042, 0.765, 16.872], [10.302, 10.198, 15.203], [8.986, 2.013, 19.453], [9.891, 9.224, 21.975], [1.149, 1.207, 23.738], [8.141, 10.338, 22.265], [6.266, 4.29, 18.593], [3.088, 4.537, 19.243], [4.741, 7.953, 17.751], [9.894, 1.249, 21.784], [4.643, 1.207, 23.738], [2.889, 3.976, 21.98], [3.087, 9.056, 18.271], [4.477, 4.169, 17.69], [4.643, 10.337, 22.266], [9.784, 9.4, 17.556], [1.14, 3.647, 23.798], [5.023, 8.143, 15.865], [2.912, 6.43, 18.164], [6.392, 6.5, 21.789], [2.891, 7.753, 23.37], [4.82, 0.962, 17.879], [2.891, 2.5, 23.365], [0.02, 0.888, 16.827], [9.892, 2.503, 23.366], [10.371, 2.796, 16.28], [9.989, 9.362, 19.488], [1.137, 8.9, 23.792], [1.142, 5.088, 22.273], [9.871, 5.759, 19.421], [6.894, 2.458, 19.361], [2.894, 1.253, 21.778], [9.591, 3.794, 19.159], [2.692, 8.121, 20.05], [4.637, 3.647, 23.794], [6.131, 0.505, 19.315], [2.995, 0.728, 18.698], [9.895, 3.972, 21.979], [8.134, 1.21, 23.736], [0.783, 7.615, 19.179], [1.148, 6.46, 23.742], [1.14, 10.34, 22.265], [0.062, 0.909, 18.927], [2.896, 6.503, 21.786], [2.89, 9.228, 21.983], [9.891, 6.499, 21.788], [8.143, 6.459, 23.744], [3.734, 5.317, 14.09], [6.752, 7.286, 19.86], [6.39, 1.25, 21.78], [4.643, 8.897, 23.792], [6.392, 7.751, 23.37], [8.178, 2.07, 14.807], [8.748, 7.518, 15.626], [9.892, 7.755, 23.368], [4.64, 7.714, 20.007], [4.445, 0.031, 20.2], [6.39, 2.502, 23.363], [8.143, 5.089, 22.271], [4.642, 6.457, 23.748], [6.11, 6.408, 18.167], [4.77, 4.815, 20.183], [1.433, 9.827, 20.193], [1.436, 0.942, 12.627], [10.453, 5.816, 17.448], [2.555, 9.498, 14.368], [6.303, 9.087, 18.512], [2.678, 3.178, 15.912], [1.018, 7.733, 16.009], [8.562, 2.936, 16.356], [8.724, 4.478, 14.552], [1.239, 5.155, 20.127], [6.029, 5.767, 14.983], [10.006, 6.798, 13.399], [7.373, 4.093, 16.948], [10.002, 8.67, 15.977], [1.314, 6.976, 17.562], [6.918, 10.15, 15.314], [8.702, 7.75, 19.643], [0.505, 10.276, 11.607]]}, "structure_after_r2SCAN": {"cell_angstrom": [10.5, 10.5, 29.0], "elements": "O Si O Si O O O O O O Si O Si O O O O Si O Si O O O Si O O Si O O O O Si Si Si O O Si O Si O O O O O O O Si Si Si O Si O Si Si O Si O O O O Si O Si Si O O O O O O Si O O Hf O O O O O O O Hf O O Hf O O Hf Hf Hf Hf O O O O O Hf O O O O O Hf O Hf Hf Hf O Hf O Hf Hf O O O Hf O Hf Hf O O O O Hf O O O O O O Hf O O Hf O O Hf O O Hf Hf O O O O O O Ba O Ba O Al O O Ba O O Al Al Ba O Al", "tags": "100011000101101101011011100110011111000111001110001001111000010000000100112112122211122211122211212112212121122112112112212212222112221121122211111111111111111111", "positions_angstrom": [[0.944, 0.21, 9.976], [8.499, 0.38, 6.425], [6.005, 5.307, 8.017], [9.253, 5.872, 6.96], [5.566, 1.984, 11.851], [6.819, 3.286, 9.869], [2.183, 1.842, 8.206], [8.112, 10.235, 7.868], [0.698, 2.908, 6.285], [8.3, 8.629, 10.316], [9.8, 2.844, 7.132], [1.298, 5.026, 14.558], [0.967, 1.651, 9.324], [5.594, 0.103, 7.398], [10.36, 2.766, 13.016], [6.884, 10.088, 12.303], [1.512, 9.627, 7.874], [5.881, 5.84, 10.798], [10.091, 1.973, 8.469], [8.713, 7.116, 9.836], [1.103, 2.693, 10.59], [7.318, 10.379, 5.413], [7.178, 0.553, 9.978], [1.213, 2.418, 12.198], [5.137, 7.26, 11.112], [7.854, 5.862, 6.128], [1.434, 7.113, 6.11], [1.009, 8.577, 12.006], [3.154, 8.401, 9.754], [1.994, 0.681, 5.845], [9.397, 4.352, 7.498], [0.51, 7.023, 11.955], [7.998, 10.075, 11.052], [2.373, 5.012, 13.33], [1.836, 6.052, 12.152], [5.815, 9.083, 9.286], [5.011, 2.874, 6.21], [5.503, 6.865, 5.91], [4.252, 7.87, 5.917], [7.387, 6.208, 10.24], [4.473, 9.897, 11.429], [9.342, 0.084, 11.699], [9.069, 6.907, 8.223], [4.816, 9.271, 5.202], [10.099, 6.732, 10.611], [4.841, 4.826, 9.97], [6.599, 3.195, 11.475], [2.5, 8.381, 8.266], [2.096, 2.129, 6.601], [8.59, 2.023, 6.402], [4.665, 8.666, 10.345], [5.71, 4.23, 5.629], [5.738, 3.947, 8.893], [8.826, 2.954, 13.422], [8.059, 2.914, 12.018], [5.431, 0.403, 12.336], [2.351, 3.425, 12.789], [1.685, 7.072, 7.73], [0.053, 6.23, 5.992], [9.991, 10.393, 6.119], [1.025, 9.971, 6.344], [6.194, 4.739, 12.026], [6.66, 10.376, 8.58], [6.28, 5.552, 6.416], [3.852, 8.416, 7.384], [5.303, 1.534, 5.328], [3.381, 3.003, 6.176], [5.571, 2.79, 7.754], [1.128, 8.597, 5.516], [4.873, 0.43, 13.839], [5.718, 0.02, 5.775], [2.946, 6.941, 5.425], [2.434, 2.552, 18.531], [9.981, 5.742, 14.91], [6.228, 9.17, 21.476], [8.057, -0.064, 19.599], [8.219, 1.326, 17.075], [6.226, 3.924, 21.477], [7.605, 5.356, 19.529], [7.979, 3.598, 23.288], [7.978, 8.849, 23.289], [4.476, 5.038, 21.771], [1.932, 0.707, 16.372], [10.053, 10.126, 14.735], [8.839, 1.926, 18.992], [9.727, 9.172, 21.472], [0.985, 1.155, 23.236], [7.977, 10.287, 21.762], [6.103, 4.219, 18.201], [2.918, 4.435, 18.718], [4.58, 7.863, 17.273], [9.73, 1.197, 21.281], [4.479, 1.155, 23.235], [2.724, 3.925, 21.478], [2.936, 8.975, 17.768], [4.338, 4.043, 17.266], [4.479, 10.286, 21.763], [9.672, 9.33, 17.061], [0.975, 3.596, 23.296], [4.889, 8.127, 15.402], [2.799, 6.384, 17.743], [6.228, 6.448, 21.286], [2.727, 7.702, 22.867], [4.626, 0.943, 17.376], [2.727, 2.449, 22.863], [-0.079, 0.856, 16.308], [9.728, 2.451, 22.864], [10.065, 2.745, 15.94], [9.845, 9.301, 18.974], [0.973, 8.849, 23.29], [0.977, 5.036, 21.77], [9.716, 5.685, 18.976], [6.736, 2.399, 18.919], [2.73, 1.202, 21.275], [9.343, 3.737, 18.658], [2.58, 8.082, 19.58], [4.473, 3.596, 23.291], [5.948, 0.463, 18.779], [2.75, 0.648, 18.266], [9.73, 3.921, 21.476], [7.97, 1.159, 23.233], [0.665, 7.574, 18.763], [0.984, 6.408, 23.239], [0.976, 10.288, 21.762], [-0.077, 0.868, 18.409], [2.732, 6.452, 21.283], [2.726, 9.176, 21.481], [9.727, 6.447, 21.286], [7.979, 6.407, 23.241], [3.846, 5.198, 13.909], [6.615, 7.244, 19.359], [6.226, 1.198, 21.277], [4.479, 8.845, 23.289], [6.228, 7.699, 22.868], [7.986, 1.985, 14.433], [8.658, 7.356, 15.29], [9.728, 7.704, 22.865], [4.524, 7.684, 19.522], [4.279, -0.043, 19.689], [6.225, 2.45, 22.861], [7.979, 5.037, 21.768], [4.478, 6.405, 23.245], [5.968, 6.342, 17.679], [4.582, 4.766, 19.694], [1.32, 9.83, 19.67], [1.543, 0.859, 12.544], [10.355, 5.78, 17.057], [2.695, 9.281, 14.126], [6.153, 9.038, 17.99], [3.658, 2.572, 15.222], [0.953, 7.704, 15.619], [8.295, 2.792, 16.011], [8.657, 4.402, 14.208], [1.064, 5.07, 19.642], [6.207, 5.84, 14.668], [10.055, 6.729, 13.203], [7.093, 3.964, 16.489], [9.91, 8.561, 15.484], [1.216, 6.938, 17.157], [7.024, 9.988, 15.172], [8.566, 7.684, 19.125], [0.538, 10.217, 11.568]]}, "run_times": ["melt and quench of 2 cells with the learned potential PET-MAD, 64 runs (162 atoms): 2,515 to 5,271 s each on 4 vCPUs (AMD EPYC, Intel Xeon).", "r²SCAN relaxation, 128 runs (162 atoms): 84 to 915 s each on 16 vCPUs (AMD EPYC, Intel Xeon).", "HSE06 single point, 4 runs (162 atoms): 379 to 1,149 s each on 16 vCPUs (AMD EPYC, Intel Xeon)."]}